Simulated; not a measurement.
{"formula": "Cs2TaI4Cl2", "space_group": "C2/m", "property": "magnetic ground state among collinear orders", "method": {"name": "r²SCAN+rVV10", "program": "dft", "known_error": "On insulators without a U in our tests, it told rightly whether a magnet has a net moment or is an antiferromagnet in 124 of 135, missed measured ordered moments by 0.4 μB on average, and gave an order to 9 of 22 that really have none. Its competing phases and elements may have used any of our builds. Put on one zero, their energies agreed within 0.13 meV per atom in nine of ten, but about one magnetic run in fifty ended in another state."}, "notes": ["The moments are spins alone, and a site's is that within a sphere whose radius is about 0.4 of its atom's shortest bond. That holds only a third to three quarters of a 4d or 5d ion's spin.", "The values with spin–orbit coupling rest on a further run, with no atom moved and the spins started along c. All the others leave it out.", "Without a U, the gap in r²SCAN+rVV10 of a compound with moments on an open d shell can be several times too narrow.", "The magnetic orders were compared without spin–orbit coupling, which is strong on Ta, and can change which is lowest."], "caution": "Some of these results are doubtful; see the notes after them.", "values": {"magnetic_order": "antiferromagnetic", "kind_of_order_is_decided_in_this_method": true, "net_moment_μB_per_formula_unit": 0.0, "site_moments_μB": {"Ta": [0.51, -0.51]}, "with_spin_orbit": {"sizes_of_spin_moments_μB": {"Ta": 0.5}}, "without_it_on_the_same_k_points": {"sizes_of_spin_moments_μB": {"Ta": 0.51}}, "list_of_orders": [{"order": "the ground state's order (spins opposed in none of the Ta–Ta pairs at 6.53 Å and half at 7.76 Å)", "energy_meV_per_magnetic_atom": -4.7}, {"order": "spins opposed in all of the Ta–Ta pairs at 6.53 Å and half at 7.76 Å", "energy_meV_per_magnetic_atom": -3.5}, {"order": "spins opposed in none of the Ta–Ta pairs at 6.53 Å and all at 7.76 Å", "energy_meV_per_magnetic_atom": -0.3}, {"order": "parallel spins", "energy_meV_per_magnetic_atom": 0}]}, "structure": {"cell": {"a": 13.215, "b": 8.156, "c": 6.534, "beta": 98.72}, "sites": [["Cs", "4i", 0.3497, 0, 0.2184], ["Ta", "2a", 0, 0, 0], ["I", "8j", 0.1032, 0.2439, 0.2614], ["Cl", "4i", 0.1345, 0, 0.8021]], "relaxed_in": "r²SCAN+rVV10", "starting_structure": "a calculated one from the Alexandria database"}, "ground_state": {"method": "r²SCAN+rVV10", "program": "dft", "energy_above_hull_meV_per_atom": 13}, "notes_on_the_results": {"notes": ["By their coarse meshes of k-points, the list's energies can be several meV off.", "Spins are parallel out to 6.53 Å, and opposed in half of the Ta–Ta pairs at 7.76 Å and in all at 8.16 Å. The spins form alternating (110) layers, 6.9 Å apart. With its spins parallel, the net moment is 1.00 μB per formula unit, which counts the spin outside the spheres too.", "This is the lowest state found from seven collinear starts. The list's distances and energies, per Ta, are from rougher runs with fewer k-points, on the structure relaxed from parallel spins. With the full k-points, and relaxed only where that promised a gain, this state lies 4.6 meV per Ta below parallel spins. Relaxing this order promised next to no gain, so its structure is the one to which the parallel start relaxed. The list leaves out further states, from +1.1 up."]}}